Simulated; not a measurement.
{"formula": "Ag3TeSe2", "space_group": "P2_1/m", "property": "relaxed structure and formation energy", "method": {"name": "r²SCAN+rVV10", "program": "dft"}, "notes": ["The values with spin–orbit coupling rest on a further run, with no atom moved. All the others leave it out.", "The hull is built from a list of measured and predicted phases of these elements, in the same method. Most of those were relaxed by a learned potential and then loosely by DFT, which in a few left the potential's cell as it was.", "In our tests the cohesive energies of 22 transition metals missed by 0.4 eV per atom on average, and a compound carries its elements' errors in proportion.", "The states at the Fermi level are averaged over about 0.1 eV.", "A label such as Ag1 counts that element's sites, in the structure's order.", "The formation energy is relative to fcc Ag, trigonal Te and trigonal Se.", "Our list of phases has no other structure of this formula, so none was compared."], "structure": {"cell": {"a": 7.438, "b": 4.438, "c": 9.333, "beta": 108.77}, "sites": [["Ag", "2e", 0.0415, 0.25, 0.1105], ["Ag", "2e", 0.0646, 0.25, 0.4381], ["Ag", "2e", 0.4417, 0.25, 0.9015], ["Te", "2e", 0.7084, 0.25, 0.517], ["Se", "2e", 0.7249, 0.25, 0.1974], ["Se", "2e", 0.7584, 0.25, 0.8151]], "relaxed_in": "r²SCAN+rVV10", "before_relaxation": {"source": "a calculated one from the Alexandria database", "space_group": "P-1", "cell": {"a": 4.505, "b": 7.611, "c": 9.394, "alpha": 106.39, "beta": 90.5, "gamma": 90.02}, "sites": [["Ag", "2i", 0.2472, 0.4751, 0.386], ["Ag", "2i", 0.2512, 0.4344, 0.0624], ["Ag", "2i", 0.2519, 0.0348, 0.6076], ["Te", "2i", 0.2502, 0.7873, 0.9911], ["Se", "2i", 0.2463, 0.7938, 0.3017], ["Se", "2i", 0.2538, 0.7176, 0.6815]]}}, "values": {"formation_energy_eV_per_atom": -0.031, "energy_above_hull_meV_per_atom": 68, "cohesive_energy_eV_per_atom": 2.93, "band_gap_eV": 0.0, "states_at_fermi_level_per_eV_per_atom": 0.36, "unenhanced_sommerfeld_coefficient_mJ_per_K2_per_mol_of_atoms": 0.86, "density_g_per_cm3": 6.94, "volume_Å3_per_atom": 24.31, "magnetic_order": "none", "formation_energy_with_spin_orbit_eV_per_atom": -0.029, "band_gap_with_spin_orbit_eV": 0.0, "states_at_fermi_level_with_spin_orbit_per_eV_per_atom": 0.37, "dimensions_of_bonding": 3, "is_polar": false, "nearest_neighbours_Å": {"Ag–Se": 2.56, "Te–Se": 2.69, "Ag–Te": 2.74}, "neighbours": {"Ag1": "4 Se (2 at 2.64, 1 at 2.73 and 1 at 2.88 Å) and 3 Ag (2 at 2.96 and 1 at 3.01 Å) [AgSe₄, with angles of 81, 113 and 115°]", "Ag2": "3 Te (2 at 2.74 and 1 at 2.97 Å), 1 Se at 2.79 Å and 3 Ag (2 at 2.81 and 1 at 3.01 Å) [AgTe₃Se, with angles of 63, 108, 119 and 121°]", "Ag3": "4 Se (2 at 2.56, 1 at 2.72 and 1 at 2.88 Å) and 2 Ag at 2.83 Å [AgSe₄, with angles of 81, 105, 118 and 120°]", "Te": "2 Se at 2.69 and 3.02 Å and 3 Ag (2 at 2.74 and 1 at 2.97 Å)", "Se1": "5 Ag at 2.56 to 2.88 Å and 1 Te at 3.02 Å", "Se2": "4 Ag (2 at 2.64, 1 at 2.72 and 1 at 2.88 Å) and 1 Te at 2.69 Å"}, "lowest_mixture_of_other_formulas": [{"formula": "Ag2Se", "space_group": "P2_12_12_1", "share_of_atoms": 0.75, "formation_energy_eV_per_atom": -0.125, "structure_is_from": "the Materials Project"}, {"formula": "Te2Se", "space_group": "C2", "share_of_atoms": 0.25, "formation_energy_eV_per_atom": -0.019, "structure_is_from": "our own calculations"}], "energy_above_that_mixture_meV_per_atom": 68}, "notes_on_the_results": {"notes": ["DFT reaches this structure both by itself and after a learned potential has taken the relaxation's first steps. No distortion of lower symmetry was looked for, except any that an order of spins or orbitals brings, so the crystal may be unstable against one.", "The crystal's relaxation began in space group P-1 with 12 atoms in the primitive cell, and ended within 0.03 Å of the higher symmetry of space group P2_1/m.", "Through its 4 Se, Ag1 shares edges with 3 Ag, and corners with 7 Ag (Ag–Se–Ag 66 to 115°). Through its 1 Se, Ag2 shares corners with 4 Ag (Ag–Se–Ag 66 to 165°). Through its 4 Se, Ag3 shares edges with 3 Ag, and corners with 9 Ag (Ag–Se–Ag 105 to 165°). That count leaves out Te.", "No lower state came from starting with parallel spins."], "on_the_method": {"known_error": "On compounds with a large volume per atom in our tests, it missed measured formation enthalpies by 0.06 eV per atom and volumes by 1.7% on average. Its competing phases and elements may have used any of our builds. Put on one zero, their energies agreed within 0.13 meV per atom in nine of ten, but about one magnetic run in fifty ended in another state."}}, "run_times": {"relaxation_and_ground_state": ["The learned potential PET-MAD, first guess at the structure, which DFT may not use (12 atoms): 13 s on 4 vCPUs (AMD EPYC).", "r²SCAN+rVV10 single point, 5 runs (12 atoms): from 9 s (120 k-points, light settings) to 16 s (120 k-points, spin-polarised, light settings) on 16 vCPUs (AMD EPYC), summing to 61 s.", "r²SCAN+rVV10 relaxation, 3 runs (12 atoms): from 17 s (54 k-points, 7 steps) to 84 s (336 k-points, 7 steps) on 16 vCPUs (AMD EPYC), summing to 2.5 min.", "r²SCAN+rVV10 single point with band energies (12 atoms, 168 k-points, bands at 388 k-points): 31 s on 16 vCPUs (AMD EPYC).", "r²SCAN+rVV10 single point with density of states (12 atoms, 72 k-points, 576-point k-mesh for the density of states): 19 s on 16 vCPUs (AMD EPYC).", "r²SCAN+rVV10+SOC single point with density of states (12 atoms, 72 k-points, 576-point k-mesh for the density of states): 2.0 min on 16 vCPUs (AMD EPYC).", "Together these used 1.7 vCPU-hours."]}}